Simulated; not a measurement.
{"series": "on bare Ta(110): HfL₄ dissociates at its bond to L", "what_changes": "the ligand L", "about": "These values are gathered from the members' own records, and the series may have further members that aren't given here. A pair of members is compared in the methods that have both. The methods disagree on it if two put it in opposite orders, each by more than any stated margin, and it's otherwise too close to tell if one is within that margin. Signs are counted likewise. A percentage is null where the mean size is within the margin. Agreement between methods doesn't show that they're right.", "quantities": [{"quantity": "the adsorption energy, in eV", "methods_and_checks": ["Plane-wave PAW DFT on slabs in the DFT code, with no zero-point terms. A learned potential proposed the structures, r²SCAN+rVV10 converged them, and any other method is a single point on those. This sort of step missed our check against measurements. Against 10 barriers from the gas to the dissociation of H₂, CH₄ and NH₃ on elemental metals, derived from experiments, r²SCAN+rVV10 was off by 0.34 eV on average (55% of their mean size), and too low in 9. Of 24 differences over 0.3 eV between those cases, r²SCAN+rVV10 had the right sign in 24, and was off by 0.26 eV (35%) on average. Most of the references are for a rigid face, where ours relaxes. That of H₂ on Ru is on the way in from the gas, where ours is a later saddle. No precursor was checked. RPBE has no dispersion term, so can put a state that dispersion binds, as it does a large adsorbed molecule, far too high. The methods' agreement is therefore also counted without it."], "members": [{"member": "Cl", "note": "Its own record lists a doubt. A deeper minimum, in which a bond had already parted, isn't counted.", "r²SCAN+rVV10": -3.18, "rev-vdW-DF2": -2.66, "RPBE": -1.1}, {"member": "NMe₂", "r²SCAN+rVV10": -3.52, "rev-vdW-DF2": -2.85, "RPBE": -0.09}], "agreement": {"margin": 0.03, "all methods but RPBE": {"on_each_member's_sign": {"agree": 2, "disagree": 0}, "on_each_pair's_order": {"agree": 1, "disagree": 0}}, "all methods": {"on_each_member's_sign": {"agree": 2, "disagree": 0}, "on_each_pair's_order": {"agree": 0, "disagree": 1}}, "rev-vdW-DF2 against r²SCAN+rVV10": {"on_each_member's_sign": {"agree": 2, "disagree": 0}, "on_each_pair's_order": {"agree": 1, "disagree": 0}, "mean_difference": 0.595, "mean_absolute_difference_as_percent_of_the_mean_size": 17.8, "mean_absolute_difference_in_changes_between_members_as_percent_of_their_mean_size": 44.1}, "RPBE against r²SCAN+rVV10": {"on_each_member's_sign": {"agree": 2, "disagree": 0}, "on_each_pair's_order": {"agree": 0, "disagree": 1}, "mean_difference": 2.75, "mean_absolute_difference_as_percent_of_the_mean_size": 82.2, "mean_absolute_difference_in_changes_between_members_as_percent_of_their_mean_size": 397.1}}}, {"quantity": "the reaction energy, in eV", "methods_and_checks": ["Plane-wave PAW DFT on slabs in the DFT code, with no zero-point terms. A learned potential proposed the structures, r²SCAN+rVV10 converged them, and any other method is a single point on those. This sort of step missed our check against measurements. Against 10 barriers from the gas to the dissociation of H₂, CH₄ and NH₃ on elemental metals, derived from experiments, r²SCAN+rVV10 was off by 0.34 eV on average (55% of their mean size), and too low in 9. Of 24 differences over 0.3 eV between those cases, r²SCAN+rVV10 had the right sign in 24, and was off by 0.26 eV (35%) on average. Most of the references are for a rigid face, where ours relaxes. That of H₂ on Ru is on the way in from the gas, where ours is a later saddle. No precursor was checked. RPBE has no dispersion term, so can put a state that dispersion binds, as it does a large adsorbed molecule, far too high. The methods' agreement is therefore also counted without it."], "members": [{"member": "Cl", "note": "Its own record lists a doubt. A deeper minimum, in which a bond had already parted, isn't counted.", "r²SCAN+rVV10": -3.66, "rev-vdW-DF2": -2.94, "RPBE": -1.16}, {"member": "NMe₂", "r²SCAN+rVV10": -3.77, "rev-vdW-DF2": -3.08, "RPBE": -0.43}], "agreement": {"margin": 0.03, "all methods but RPBE": {"on_each_member's_sign": {"agree": 2, "disagree": 0}, "on_each_pair's_order": {"agree": 1, "disagree": 0}}, "all methods": {"on_each_member's_sign": {"agree": 2, "disagree": 0}, "on_each_pair's_order": {"agree": 0, "disagree": 1}}, "rev-vdW-DF2 against r²SCAN+rVV10": {"on_each_member's_sign": {"agree": 2, "disagree": 0}, "on_each_pair's_order": {"agree": 1, "disagree": 0}, "mean_difference": 0.705, "mean_absolute_difference_as_percent_of_the_mean_size": 19.0, "mean_absolute_difference_in_changes_between_members_as_percent_of_their_mean_size": 27.3}, "RPBE against r²SCAN+rVV10": {"on_each_member's_sign": {"agree": 2, "disagree": 0}, "on_each_pair's_order": {"agree": 0, "disagree": 1}, "mean_difference": 2.92, "mean_absolute_difference_as_percent_of_the_mean_size": 78.6, "mean_absolute_difference_in_changes_between_members_as_percent_of_their_mean_size": 763.6}}}]}